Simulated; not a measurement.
{"formula": "CoRu3Ir12", "space_group": "P4/mmm", "property": "electric field gradients and quadrupole couplings", "method": {"name": "r²SCAN", "program": "dft", "known_error": "In our tests on 74 crystals, none a known magnet or with a U, 83 quadrupole couplings lay typically 10% from the measured ones, but small ones can be far off, and in four salts with nearly degenerate d orbitals Fe's Mössbauer splittings were mostly 1.6 to 3 times too large."}, "notes": ["Spin–orbit coupling is left out, which can move the gradients at and beside Ir. In our tests it moved some heavy elements' by next to nothing, and Bi's in Bi₂Se₃ by over half.", "The gradients are those of the magnetic state, whose order, uneven filling of the orbitals or slight distortion can give a site a gradient or an asymmetry that the structure's symmetry forbids. An NQR line leaves out the hyperfine field of that order, which would split it.", "The remaining notes are on the crystal's structure and ground state.", "r²SCAN puts the magnetic metals Cr, Fe and Co too low in energy beside many of their compounds, so one that has been made can seem unstable, most of all where that element is among its competing phases.", "r²SCAN can give a metal moments that are too large, or that the real one lacks, and can choose the wrong order."], "caution": "Some of these results are doubtful; see the notes after them.", "values": {"sites": null}, "structure": {"cell": {"a": 3.818, "c": 15.263}, "sites": [["Co", "1a", 0, 0, 0], ["Ru", "1b", 0, 0, 0.5], ["Ru", "2g", 0, 0, 0.2461], ["Ir", "1c", 0.5, 0.5, 0], ["Ir", "1d", 0.5, 0.5, 0.5], ["Ir", "2h", 0.5, 0.5, 0.2499], ["Ir", "4i", 0, 0.5, 0.124], ["Ir", "4i", 0, 0.5, 0.3745]], "relaxed_in": "r²SCAN", "starting_structure": "a calculated one from the Alexandria database"}, "ground_state": {"method": "r²SCAN", "program": "dft", "energy_above_hull_meV_per_atom": 10, "magnetic_order": "antiferromagnetic"}, "notes_on_the_results": {"notes": ["The gradients are for atoms at rest. Vzz is the tensor's principal value of largest size, in 10²¹ V/m², and η its asymmetry. C_Q is the size of eQVzz/h, for ¹⁹¹Ir, which has spin 3/2 and Q = +816 mb (Stone, IAEA, INDC(NDS)-0833, 2021). A site's number counts its element's sites in the structure's order. None is given as a value, since a gradient at Ir didn't settle.", "At Ir1, Vzz = −7.85 along c and η = 0.09, so ¹⁹¹Ir has C_Q = 155 MHz and its NQR line at 77.6 MHz.", "The gradient at Ir2 didn't settle, since its Vzz of about +0.12 changes by 0.50 on a coarser mesh of k-points.", "The gradient at Ir3 didn't settle, since its Vzz of about −1.15 changes by 0.46 on a coarser mesh of k-points.", "At Ir4, Vzz = −4.72 to −4.20 at right angles to c and η = 0.04, so ¹⁹¹Ir has C_Q = 82.8 to 93.0 MHz and its NQR line at 41.4 to 46.5 MHz.", "The gradient at Ir5 didn't settle, since its Vzz of about −1.22 changes by 0.53 on a coarser mesh of k-points.", "By Löwdin's projections, Ir1's d orbitals hold 7.92 electrons, and dxy + dx²−y² − (dxz + dyz)/2 − dz² is +0.08, with z along the axis of Vzz; Ir4's d orbitals hold 7.87 electrons, and dxy + dx²−y² − (dxz + dyz)/2 − dz² is +0.03, with z along the axis of Vzz. These counts move charge from anions to cations, so they compare only between sites with like neighbours, and to about 0.03 electron. A positive imbalance makes Vzz more positive, but uneven p orbitals, which aren't counted, often outweigh it.", "Vzz at other sites: Co +3.82, Ru1 −0.20, Ru2 −0.64. Vzz at Ru1 is unsure, since it changes much with the k-points.", "At another element's site that isn't called unsure, a coarser mesh of k-points may change the gradient by up to a quarter, or by 0.04 × 10²¹ V/m² where it is small."]}, "run_times": {"this_property": ["r²SCAN single point with electric field gradients (32 atoms, 224 k-points, spin-polarised, 800 eV cutoff): 14 min on 32 vCPUs (Intel Xeon).", "r²SCAN single point with electric field gradients (32 atoms, 112 k-points, spin-polarised, 800 eV cutoff): 14 min on 16 vCPUs (Intel Xeon).", "r²SCAN single point (32 atoms, 352 k-points, spin-polarised): 6.4 min on 16 vCPUs (AMD EPYC).", "Together these used 13 vCPU-hours."]}}